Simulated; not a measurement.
{"formula": "Cu5GaGe", "space_group": "Cmcm", "property": "Bader charges", "method": {"name": "r²SCAN, with Bader's analysis of the density", "program": "our DFT code", "known_error": "In our tests on over 100 crystals, our DFT code's and VASP's mean charges of an element differed by 0.01 e in the median, and by about 0.3 e at most, in perchlorates, where our DFT code's match a calculation with all the electrons."}, "notes": ["A Bader charge is not an oxidation state: in a salt it's usually smaller, and in an alloy it also counts how the atoms share the space.", "Our own script averages the atoms' charges, and gives any maximum of the density on a bond between two like atoms of a non-metal or metalloid to those atoms.", "Electrons between the atoms, as in an electride, count as an atom's unless the density has a maximum there."], "values": {"mean_charges_e": {"Cu": -0.03, "Ga": 0.28, "Ge": -0.11}, "mean_basin_volumes_Å3": {"Cu": 12.4, "Ga": 13.6, "Ge": 16.2}}, "structure": {"cell": {"a": 7.531, "b": 4.984, "c": 9.77}, "sites": [["Cu", "4c", 0, 0.0942, 0.25], ["Cu", "16h", 0.2283, 0.3556, 0.1164], ["Ga", "4a", 0, 0, 0], ["Ge", "4c", 0, 0.6087, 0.25]], "relaxed_in": "r²SCAN", "starting_structure": "a calculated one from the Alexandria database"}, "ground_state": {"method": "r²SCAN", "program": "our DFT code", "energy_above_hull_meV_per_atom": 82, "magnetic_order": "none"}, "run_times": {"this_property": ["Our DFT code, r²SCAN single point with Bader charges (14 atoms, 480 k-points): 24 s on 16 vCPUs (Intel Xeon)."]}}